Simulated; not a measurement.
{"reaction": "AlI2 → AlI + I", "what": "Loss of I from aluminium diiodide as a radical, in the gas", "about": "Each species is calculated as one uncharged molecule in vacuum, in its lowest form found, whatever its form in a real solid, liquid or vapour. Molecules are chosen to fill series, and some have never been made.", "series": ["Loss of I from MI2 as a radical, in the gas", "Loss of X from AlX2 as a radical, in the gas", "Loss of I from AlIₙ as a radical, in the gas"], "method": {"program": "The DFT code, in Gaussian basis sets, with all electrons and scalar relativity (X2C).", "structures": "Shapes, conformers and spins were searched with the learned potential OrbMol-v2. The lowest few of each spin were then relaxed in PBE0-D3(BJ), which also gave the harmonic vibrations. That used x2c-TZVPPall on C and H, and the energies' basis on other atoms.", "energies": "Single points on those structures, each with a search for lower electronic states, in x2c-TZVPPall (quadruple zeta from K on) with added diffuse functions, and with no counterpoise correction. Open shells are unrestricted, and so is a singlet where that lowers it. Each species has the spin that is lowest in ωB97M-V, which is the main method. ωB97M(2) is a double hybrid.", "CCSD(T)": "On restricted Hartree–Fock orbitals, in x2c-TZVPPall, plus MP2's change on going to x2c-QZVPPall with added diffuse functions. Hf to Hg instead have cc-pwCVTZ-PP and cc-pwCVQZ-PP, with core potentials. The valence is correlated, with any shells just under it, and the rest is frozen. It isn't extrapolated to a complete basis.", "thermal_terms": "An ideal gas at 1 bar, of rigid rotors with PBE0-D3(BJ)'s unscaled harmonic vibrations. The entropy of modes under about 100 cm⁻¹ is damped by Grimme's formula. Only one conformer counts, so entropies and free energies of floppy molecules are rough. All the methods share these terms, and the spin–orbit shift.", "charges_and_bond_orders": "Intrinsic charges and spin populations come from the DFT code's own form of intrinsic atomic orbitals, and bond orders are Wiberg–Mayer indices in similar orbitals.", "spin_orbit_coupling": "Its shift is that of self-consistent two-component PBE0, in a triple-zeta basis with spin–orbit core potentials on heavy atoms. A light degenerate radical has its first-order lowering instead, and a free F, Cl or Br atom has its hydride's shift plus that lowering (an atom's from the DFT code's built-in PBE atom)."}, "check_against_measurements": "This reaction counts as unchecked, as the check had too few cases like it. On 36 measured main-group bond enthalpies (nearly all to H, halogens or alkyls, and none of them to Ga or In), ωB97M-V is off by a mean of 10 kJ/mol (3.1%), and passes the marks that were set beforehand.", "check_of_the_search": "Of 139 random reactions that were searched again, with 2.5 times the effort and other random starts, 0 of 263 species and 2 of 32 saddles came out over 4 kJ/mol lower. The largest fall in a barrier was 41 kJ/mol (13%). The reaction enthalpies moved by a mean of 0.1 kJ/mol (0.04%). That leaves out 1 whose repeat hadn't ended.", "products_less_reactants": {"enthalpy_at_298_K_kJ_per_mol": {"ωB97M-V": 137.2, "PBE0-D3(BJ)": 176.3, "r²SCAN-D4": 190.1, "ωB97M(2)": 152.0, "CCSD(T)": 156.4}, "agreement": "The 5 values agree on its sign. They span 53 kJ/mol, or 39% of ωB97M-V's.", "its_parts_kJ_per_mol": {"ωB97M-V electronic energy": 168.6, "spin–orbit shift": -30.7, "PBE0-D3(BJ) zero-point energy": -2.6, "heating to 298 K": 1.9}, "PBE0-D3(BJ)_entropy_at_298_K_J_per_mol_K": 102, "ωB97M-V_Gibbs_energy_at_1_bar_kJ_per_mol": {"298 K": 107, "500 K": 85, "700 K": 64}, "D3(BJ)_dispersion's_part_of_PBE0's_value_kJ_per_mol": 5.9}, "the_broken_bond_in_PBE0-D3(BJ)": {"ligand": "I", "distances_Å": {"Al–I": 2.493}, "bond_order": 1.17, "relaxed_force_constant_N_per_m": 149, "ligand's_intrinsic_charge_e": -0.17, "ligand's_Bader_charge_e": -0.71, "electronic_energy_to_part_the_unrelaxed_fragments_kJ_per_mol": 208, "their_relaxation_afterwards_kJ_per_mol": {"the rest": -2, "the ligand": 0}}, "ceilings_on_the_rate": {"method": "A rough ceiling, as no path was searched: the equilibrium constant, times the rate at which the two products would rejoin if every collision of hard spheres 5 Å across did so, and at most kT/h. A barrier to rejoining, a change of spin or the need to line up makes the real rate lower, perhaps by powers of ten. It's the forward rate alone, in the high-pressure limit, so a small molecule at a reactor's pressure can be far slower, and a surface far faster. The rates aren't checked against measurements, and an error of 10 kJ/mol changes one 8-fold at 300 °C. The methods share their entropies, whose error can be tenfold too, and isn't in the spread.", "200 °C": {"log10_of_the_rate_per_s": {"ωB97M-V": -0.1, "PBE0-D3(BJ)": -4.4, "r²SCAN-D4": -5.9, "ωB97M(2)": -1.7, "CCSD(T)": -2.2}, "spread_across_methods_in_powers_of_ten": 5.8, "in_ωB97M-V": {"set_by": "the products' parting", "ΔH_kJ_per_mol": 137, "log10_of_the_prefactor_of_exp(−ΔH/RT)_per_s": 15.1}}, "300 °C": {"log10_of_the_rate_per_s": {"ωB97M-V": 2.6, "PBE0-D3(BJ)": -1.0, "r²SCAN-D4": -2.3, "ωB97M(2)": 1.2, "CCSD(T)": 0.8}, "spread_across_methods_in_powers_of_ten": 4.8, "in_ωB97M-V": {"set_by": "the products' parting", "ΔH_kJ_per_mol": 138, "log10_of_the_prefactor_of_exp(−ΔH/RT)_per_s": 15.1}}, "400 °C": {"log10_of_the_rate_per_s": {"ωB97M-V": 4.4, "PBE0-D3(BJ)": 1.4, "r²SCAN-D4": 0.3, "ωB97M(2)": 3.3, "CCSD(T)": 2.9}, "spread_across_methods_in_powers_of_ten": 4.1, "in_ωB97M-V": {"set_by": "the products' parting", "ΔH_kJ_per_mol": 138, "log10_of_the_prefactor_of_exp(−ΔH/RT)_per_s": 15.1}}}, "species": [{"species": "AlI2", "name": "aluminium diiodide", "formula": "AlI2", "spin": "doublet", "⟨S²⟩_in_ωB97M-V": 0.753, "starts_relaxed": {"by the learned potential": 8, "by DFT, until clearly higher": 3}, "in_PBE0-D3(BJ)": {"bonds_to_the_centre": [{"ligand": "I", "count": 2, "distances_Å": {"Al–I": 2.493}, "bond_order": 1.17, "relaxed_force_constant_N_per_m": 149, "ligand's_intrinsic_charge_e": -0.17}], "angles_degrees": {"I–Al–I": [120]}, "centre's_charge_e": {"intrinsic": 0.34, "Bader": 1.42}, "centre's_intrinsic_spin_population": 0.73, "dipole_moment_D": 1.07, "highest_filled_level_eV": -6.32, "orbital_gap_eV": 2.87, "zero_point_energy_kJ_per_mol": 4.4, "entropy_at_298_K_J_per_mol_K": 327, "strongest_harmonic_infrared_bands_[cm⁻¹,km/mol]": [[279, 18], [393, 132]], "atoms_Å": "Al 0.000 0.000 0.000; I -0.530 1.346 2.031; I 2.378 -0.409 -0.625"}}, {"species": "AlI", "name": "aluminium monoiodide", "formula": "AlI", "spin": "singlet", "spins_tried": ["singlet", "triplet"], "starts_relaxed": {"by the learned potential": 14, "by DFT, until clearly higher": 2}, "in_PBE0-D3(BJ)": {"bonds_to_the_centre": [{"ligand": "I", "count": 1, "distances_Å": {"Al–I": 2.556}, "bond_order": 1.24, "relaxed_force_constant_N_per_m": 127, "ligand's_intrinsic_charge_e": -0.24}], "centre's_charge_e": {"intrinsic": 0.24, "Bader": 0.77}, "dipole_moment_D": 1.83, "highest_filled_level_eV": -6.76, "orbital_gap_eV": 4.81, "zero_point_energy_kJ_per_mol": 1.9, "entropy_at_298_K_J_per_mol_K": 248, "strongest_harmonic_infrared_bands_[cm⁻¹,km/mol]": [[311, 87]], "atoms_Å": "Al 0.000 0.000 0.000; I -2.109 0.681 1.273"}}, {"species": "I", "name": "iodine atom", "formula": "I", "smiles": "[I]", "spin": "doublet", "⟨S²⟩_in_ωB97M-V": 0.753}], "run_times": ["search over shapes, conformers and spins, with the learned potential OrbMol-v2, 2 runs (2 to 3 atoms): 8 to 10 s each on 4 vCPUs (AMD EPYC).", "PBE0-D3(BJ) relaxations and vibrations, in the DFT code, 3 runs (1 to 3 atoms): 6 to 174 s each on 4 vCPUs (AMD EPYC).", "single points in four functionals, with PBE0's charges and bond orders, in the DFT code, 3 runs (1 to 3 atoms): 7 to 47 s each on 4 vCPUs (AMD EPYC).", "PBE0 single points without and with spin–orbit coupling, in the DFT code, 3 runs (1 to 3 atoms): 4 to 21 s each on 4 vCPUs (AMD EPYC).", "CCSD(T) in a triple-zeta basis, and MP2 in a quadruple-zeta one, in the DFT code (3 atoms): 25 s on 8 vCPUs (AMD EPYC).", "CCSD(T) in a triple-zeta basis, and MP2 in a quadruple-zeta one, in the DFT code, 2 runs (1 to 2 atoms): 5 to 9 s each on 4 vCPUs (AMD EPYC).", "PBE0-D3(BJ) single points of the two unrelaxed fragments, in the DFT code (2 atoms): 8 s on 4 vCPUs (AMD EPYC)."]}